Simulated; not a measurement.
{"formula": "Sr2Ti6O11N2", "space_group": "Cm", "property": "refractive index and optical absorption", "method": {"name": "r²SCAN by independent particles, moved to HSE06's gap, without excitons, local fields, phonons or spin–orbit coupling", "program": "dft", "known_error": "In our tests on 54 crystals with direct gaps over 1.2 eV, it missed the refractive index measured below the gap by 3% on average, while Abbe numbers were about a quarter too high, and absorption near the edge was often only half the measured."}, "notes": ["The onsets share the error of HSE06's gap. In our tests on 25 oxides of early transition metals to which it gave 2 to 4 eV, HSE06 missed the measured gap, mostly an edge of absorption, by 0.4 eV on average, and was usually too wide.", "Coordinates of k are in the reciprocal axes of the conventional cell.", "The remaining notes are on the crystal's structure and ground state.", "The gap in r²SCAN is typically 20 to 30% too narrow, by our tests."], "values": {"refractive_index_at_long_wavelengths": 2.27, "electronic_permittivity": 5.14, "refractive_index_at_589_nm": 2.37, "refractive_index_at_589_nm_by_polarisation": {"at 22° from c": 2.27, "along b": 2.34, "at 30° from a": 2.49}, "birefringence_at_long_wavelengths": 0.173, "birefringence_at_589_nm": 0.217, "abbe_number": 16, "onset_of_direct_absorption_at_1_per_μm_eV": 3.64, "onset_above_band_gap_eV": 0.02, "onset_of_direct_absorption_at_10_per_μm_eV": 3.88, "direct_absorption_at_589_nm_per_μm": 0, "efficiency_of_an_ideal_solar_cell_0.5_μm_thick_by_direct_absorption_percent": 0.6}, "structure": {"cell": {"a": 15.09, "b": 3.804, "c": 9.232, "beta": 97.84}, "sites": [["Sr", "2a", 0, 0, 0], ["Sr", "2a", 0.0973, 0, 0.5472], ["Ti", "2a", 0.306, 0, 0.9872], ["Ti", "2a", 0.3886, 0, 0.3228], ["Ti", "2a", 0.4341, 0, 0.6767], ["Ti", "2a", 0.6653, 0, 0.8557], ["Ti", "2a", 0.7186, 0, 0.2009], ["Ti", "2a", 0.7861, 0, 0.5291], ["O", "2a", 0.254, 0, 0.1914], ["O", "2a", 0.3078, 0, 0.5144], ["O", "2a", 0.3906, 0, 0.8605], ["O", "2a", 0.4324, 0, 0.154], ["O", "2a", 0.4827, 0, 0.468], ["O", "2a", 0.6211, 0, 0.0627], ["O", "2a", 0.6782, 0, 0.3776], ["O", "2a", 0.7126, 0, 0.6633], ["O", "2a", 0.7978, 0, 0.0189], ["O", "2a", 0.8502, 0, 0.3335], ["O", "2a", 0.9074, 0, 0.645], ["N", "2a", 0.1949, 0, 0.8733], ["N", "2a", 0.5496, 0, 0.7603]], "relaxed_in": "r²SCAN", "starting_structure": "a calculated one from the Materials Project"}, "ground_state": {"method": "r²SCAN", "program": "dft", "energy_above_hull_meV_per_atom": 41, "magnetic_order": "none"}, "notes_on_the_results": {"notes": ["Every transition is moved up by 1.00 eV, which makes the least direct gap 3.64 eV, as in HSE06. That is also its band gap, to within 0.02 eV.", "The transition across r²SCAN's least direct gap, at the zone-boundary point k = (1, 0, −0.5), is weak: its Kane energy 2|p|²/m is 0.10 eV, as a mean over polarisations. The first transition at that point whose mean Kane energy is 1 eV or more lies 2.66 eV higher.", "Some polarisation reaches 1 per μm at 3.64 eV, and at 3.92 eV all of them do, a spread of 0.28 eV. The first polarisation lies along b and the last along c, 90° apart. In between, the strongest absorption falls back to 1.5 per μm, at 3.78 eV.", "Up to 11 eV, the mean ε₂, smoothed, has peaks of 5.0 at 4.3 eV, 6.5 at 6.4 eV and 6.0 at 8.9 eV."]}, "run_times": {"this_property": ["HSE06 single point (21 atoms, 48 k-points): 33 s on 16 vCPUs (AMD EPYC).", "r²SCAN single point with independent-particle optics, 2 runs (21 atoms, 81 k-points): 61 s (1 k-point for the optics, 72 empty bands) and 20 min (99 empty bands) on 4 vCPUs (AMD EPYC).", "Together these used 92 vCPU-minutes."]}}